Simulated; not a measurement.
{"formula": "Ca2ZrTiN4", "space_group": "P2/m", "property": "spin–orbit splittings at the band edges", "method": {"name": "r²SCAN with spin–orbit coupling", "program": "dft", "known_error": "In our tests on 11 semiconductors with no atom heavier than tellurium, r²SCAN's split-off energies were typically 5% under the measured ones (in Carrier and Wei, arXiv:cond-mat/0403409), while its gaps are usually too narrow, and its spin splittings have had only one test against measurement (Sakano et al., arXiv:1205.3005)."}, "notes": ["The bands, and so the gap, were made self-consistent with spin–orbit coupling, with no atom moved.", "The crystal has an inversion, which with time reversal keeps every level twofold, so no band's spins are split."], "caution": "The crystal's structure or ground state is in some doubt; see the notes after the results.", "values": {"r²SCAN_gap_without_the_coupling_eV": 0.47, "r²SCAN_gap_with_the_coupling_eV": 0.47, "valence_top_at": "Γ", "conduction_bottom_at": "Γ", "valence_spin_splitting_meV": 0, "valence_spin_splitting_coefficient_α_eV_Å": 0, "conduction_spin_splitting_meV": 0, "conduction_spin_splitting_coefficient_α_eV_Å": 0}, "structure": {"cell": {"a": 5.572, "b": 3.227, "c": 5.831, "beta": 108.55}, "sites": [["Ca", "1a", 0, 0, 0], ["Ca", "1e", 0.5, 0.5, 0], ["Zr", "1f", 0, 0.5, 0.5], ["Ti", "1g", 0.5, 0, 0.5], ["N", "2m", 0.2465, 0, 0.7118], ["N", "2n", 0.2719, 0.5, 0.2912]], "relaxed_in": "r²SCAN", "starting_structure": "a calculated one from the Alexandria database"}, "ground_state": {"method": "r²SCAN", "program": "dft", "energy_above_hull_meV_per_atom": 45, "magnetic_order": "none"}, "notes_on_the_results": {"notes": ["Without the coupling, the valence edge at Γ has three levels within 291 meV. With it, the second pair of levels there lies 45 meV lower than the first, and the third 298 meV lower. The closest fit to one threefold level has a split-off energy of 48 meV. That doesn't count as a value, since unrelated levels can fit so small an energy by chance.", "Without the coupling, the conduction edge isn't a threefold level that lies clear of the other bands, so it gets no split-off energy.", "The remaining notes are on the crystal's structure and ground state.", "In r²SCAN, a gap as narrow as this crystal's is often half the real one, or less."]}, "run_times": {"this_property": ["r²SCAN+SOC single point with band energies (8 atoms, 144 k-points, with a search for the band edges over many further k-points): 12 s on 16 vCPUs (AMD EPYC)."]}}